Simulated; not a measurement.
{"formula": "RbBiGeS4", "space_group": "P2_1/c", "property": "the band gap in LAK, TASK, mTASK or HLE17, semilocal stand-ins for a hybrid", "method": {"name": "a meta-GGA made for gaps, starting from the crystal as relaxed in r²SCAN+rVV10", "program": "VASP 6.6.1", "settings": {"functional": "TASK"}, "run_in": "TASK", "in_general": "Each meta-GGA is self-consistent on the ground state's structure and magnetic order, without spin–orbit coupling. Against measured gaps, our mean signed errors for s–p semiconductors and for insulators over 4.5 eV were: TASK +0.1 and −0.5 eV, mTASK +0.4 and +0.5, LAK −0.2 and −2.4, HLE17 −0.3 and −1.7, and r²SCAN −0.6 and −2.5. All were low for oxides with empty d shells, and TASK averaged −0.7 in oxides and fluorides. VASP gives the levels, and our own scripts find the band edges. Any check in GPAW calls Libxc through a wrapper of our own for LAK and HLE17, and makes some of its PAW files afresh.", "caveats": ["With Tl, Pb or Bi, TASK's gaps lay 0.9 eV over the measured ones on average in our 15 tests, partly for want of spin–orbit coupling."]}, "notes": ["With Tl, Pb or Bi, TASK's gaps lay 0.9 eV over the measured ones on average in our 15 tests, partly for want of spin–orbit coupling."], "values": {"band_gap_in_TASK_in_eV": 2.69, "excess_of_the_least_direct_gap_over_the_band_gap_in_TASK_in_eV": 0.06}, "structure": {"cell": {"a": 6.57, "b": 6.784, "c": 17.804, "beta": 108.32}, "sites": [["Rb", "4e", 0.225, 0.2505, 0.466], ["Bi", "4e", 0.2626, 0.2052, 0.2205], ["Ge", "4e", 0.2936, 0.7306, 0.8413], ["S", "4e", 0.0859, 0.7527, 0.4167], ["S", "4e", 0.0858, 0.6734, 0.7174], ["S", "4e", 0.4735, 0.5124, 0.1355], ["S", "4e", 0.5025, 0.0037, 0.1445]], "relaxed_in": "r²SCAN+rVV10", "starting_structure": "a measured one from the Crystallography Open Database"}, "notes_on_the_results": {"notes": ["Band gap in TASK, by VASP, on the structure that r²SCAN+rVV10 gave: 2.69 eV, indirect, from Γ to the zone-boundary point k = (0.5, 0, 0). The least direct gap is 2.75 eV, at the zone-boundary point k = (0.5, 0, 0). Here k is in the reciprocal axes of the conventional cell.", "Band gap in r²SCAN+rVV10 itself, by our DFT code in the ground state: 2.11 eV, indirect, from a point near k = (0.21, 0.17, −0.46) to the zone-boundary point k = (0.5, 0, 0)."]}, "run_times": {"this_calculation": ["VASP, TASK ground state and band-edge search (28 atoms, 12 k-points): 44 min on 16 vCPUs (AMD EPYC)."]}}